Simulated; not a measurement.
{"formula": "Dy2(CO3)3", "space_group": "I2_13", "property": "relaxed structure and formation energy", "method": {"name": "r²SCAN", "program": "our DFT code", "known_error": "On compounds of trivalent lanthanides with 4f in the core in our tests, it missed measured volumes by 1.5% and five formation enthalpies by 0.1 eV per atom on average. Its competing phases and elements may have used any of our builds. Put on one zero, their energies agreed within 0.13 meV per atom in nine of ten, but about one magnetic run in fifty ended in another state."}, "notes": ["A learned potential took the relaxation's first steps, and DFT finished it. No distortion of lower symmetry was looked for, except any that an order of spins or orbitals brings, so the crystal may be unstable against one.", "The hull is built from a list of measured and predicted phases of these elements, in the same method. Most of those were relaxed by a learned potential and then loosely by DFT, which in a few left the potential's cell as it was.", "A label such as O1 counts that element's sites, in the structure's order.", "Our list of phases has no other structure of this formula, so none was compared.", "Dy is calculated as trivalent, with its 4f electrons held in the core, so their moment and levels are left out. Its PAW file is pslibrary's, regenerated with an added f projector that was set by agreement with VASP.", "Holding 4f in the core leaves false steps in formation energy from one lanthanide to the next. In our tests against measurement, and relative to La₂O₃, the sesquioxides in plain r²SCAN are bound too weakly by 0.4 eV for each Pr, 0.25 for Nd and 0.1 for Sm, and too strongly by up to 0.1 for Tb to Er and 0.2 for Tm. Gd's and Lu's, with 4f in the valence, are 0.15 and 0.2 too weak on that scale. The steps are smaller in alloys. The energy above the hull mostly cancels these steps. A frozen 4f shell overstates the lanthanides' contraction. In our r²SCAN tests against measured cells, insulators' volumes were typically 2% too large with Pr or Nd and 1 to 2% too small with Dy to Tm, against 0.5% too large with Y, La or Lu.", "The gap in r²SCAN is usually too narrow, but the 4f levels that are left out, above all Pr's and Tb's, can really lie inside a wide gap, and make the real one narrower still."], "values": {"formation_energy_eV_per_atom": -2.452, "energy_above_hull_meV_per_atom": 0, "band_gap_eV": 6.51, "gap_is_direct": false, "least_direct_gap_eV": 6.59, "density_g_per_cm3": 4.46, "volume_Å3_per_atom": 13.44, "magnetic_order_without_4f_moments": "none", "dimensions_of_bonding": 3, "is_polar": false, "nearest_neighbours_Å": {"C–O": 1.27, "Dy–O": 2.34}, "neighbours": {"Dy": "9 O (3 at 2.34, 3 at 2.39 and 3 at 2.54 Å)", "C": "3 O (2 at 1.27 and 1 at 1.28 Å)", "O1": "1 C at 1.28 Å and 2 Dy at 2.54 Å", "O2": "1 C at 1.27 Å and 2 Dy at 2.34 and 2.39 Å"}, "shortest_distances_of_other_pairs_Å": {"Dy–C": 2.82}, "lowest_mixture_of_other_formulas": [{"formula": "Dy2O2(CO3)", "space_group": "Cmcm", "share_of_atoms": 0.571, "formation_energy_eV_per_atom": -3.091, "structure_is_from": "the Materials Project"}, {"formula": "CO2", "space_group": "Pa-3", "share_of_atoms": 0.429, "formation_energy_eV_per_atom": -1.365, "structure_is_from": "the Materials Project"}], "energy_above_that_mixture_meV_per_atom": -101}, "structure": {"cell": {"a": 9.097}, "sites": [["Dy", "8a", 0.0281, 0.0281, 0.0281], ["C", "12b", 0.3373, 0, 0.25], ["O", "12b", 0.4784, 0, 0.25], ["O", "24c", -0.0029, 0.1275, 0.2693]], "relaxed_in": "r²SCAN", "before_relaxation": {"source": "a guess, made by putting other elements into another crystal's structure, and relaxing or resizing it with learned potentials", "space_group": "I2_13", "cell": {"a": 9.124}, "sites": [["Dy", "8a", 0.0291, 0.0291, 0.0291], ["C", "12b", 0.3391, 0, 0.25], ["O", "12b", 0.4794, 0, 0.25], ["O", "24c", 0.0015, 0.1275, 0.2711]]}}, "notes_on_the_results": {"notes": ["Through its 9 O, Dy shares edges with 3 Dy and 3 C, and corners with 3 Dy and 3 C. Through its 3 O, C shares edges with 2 Dy, and corners with 2 Dy.", "The formation energy is relative to hcp Dy (taken without spin, though weak 5d moments would lower that metal by about 20 meV per atom in r²SCAN with 4f frozen), graphite and O₂ molecules.", "The relaxed crystal is itself among the listed phases, one built by analogy.", "No moments survive from a start with parallel spins.", "The band gap is indirect, from H to a point near k = (0.33, 0, 0). The least direct gap lies at a point near k = (0.56, 0, 0). Here k is in the reciprocal axes of the conventional cell."]}, "run_times": {"relaxation_and_ground_state": ["The learned potential PET-OMat, first guess at the structure, which DFT may not use (28 atoms): 11 s on 4 vCPUs (AMD EPYC).", "Our DFT code, r²SCAN single point, 2 runs (28 atoms): 15 s (3×3×3 k-mesh, spin-polarised) and 30 s (5×5×5 k-mesh) on 4 vCPUs (Intel Xeon).", "Our DFT code, r²SCAN relaxation (28 atoms, 3×3×3 k-mesh, 6 steps): 27 s on 4 vCPUs (Intel Xeon).", "Our DFT code, r²SCAN single point with band energies, 2 runs (28 atoms, 3×3×3 k-mesh): 11 s (bands at 22 k-points) and 12 s (bands at 23 k-points) on 16 vCPUs (Intel Xeon).", "Together these used 12 vCPU-minutes."]}}